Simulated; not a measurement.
{"formula": "LiCeGe2", "space_group": "Pnma", "property": "magnetic moments under pressure", "method": {"name": "r²SCAN, from cells of slightly less and more volume with the shape and atoms relaxed, at 0 K", "program": "dft", "known_error": "In our tests of r²SCAN on three strongly magnetic metals, the net moment's fall with pressure was within 12% of the measured one in two of them, but three times too small in YFe₂, and in 29 crystals whose d ln m/d ln V was 1 or more, another meta-GGA found no magnetic order in half, and typically differed by a factor of two in the rest."}, "notes": ["The remaining notes are on the crystal's structure and ground state.", "r²SCAN leaves the 4f electron of trivalent Ce at the Fermi level, which can make an insulator a metal. A partly filled 4f shell has several states in r²SCAN, and a calculation can end in one that is up to 0.1 eV per atom above the lowest.", "r²SCAN can give a metal moments that are too large, or that the real one lacks, and can choose the wrong order."], "caution": "The crystal's structure or ground state is in some doubt; see the notes after the results.", "values": {"log_moment_slope_with_log_volume": 0.52, "hydrostatic_bulk_modulus_GPa": 54.5}, "structure": {"cell": {"a": 7.874, "b": 3.974, "c": 10.73}, "sites": [["Li", "4c", 0.0087, 0.25, 0.1082], ["Ce", "4c", 0.3646, 0.25, 0.8671], ["Ge", "4c", 0.2757, 0.25, 0.5687], ["Ge", "4c", 0.3403, 0.25, 0.1858]], "relaxed_in": "r²SCAN", "starting_structure": "a measured one from the Crystallography Open Database"}, "ground_state": {"method": "r²SCAN", "program": "dft", "energy_above_hull_meV_per_atom": 0, "magnetic_order": "ferromagnetic", "kind_of_order_is_decided_in_this_method": false}, "notes_on_the_results": {"notes": ["With 2% less and more volume (steps of 0.02 in ln V), and the shape and atoms relaxed, in the same magnetic order, the pressure changes by +1.13 and −1.05 GPa, which is a bulk modulus of 54.5 GPa. Each 1% of volume changes a by 0.55%, b by 0.19% and c by 0.26%.", "The integral of the spin density's size, which is 0.29 μB per atom, changes by −1.05% when squeezed and by +1.02% when stretched, so d ln m/d ln V is 0.52. The net moment changes by −0.012 and +0.012 μB per formula unit.", "The remaining notes are on the crystal's structure and ground state.", "The magnetic order is undecided, since the lowest states are too close to rank with confidence."]}, "run_times": {"this_property": ["r²SCAN relaxation in a fixed cell, 6 runs (16 atoms, 270 k-points, spin-polarised): from 2.5 min (1 step) to 5.8 min (5 steps) on 16 vCPUs (AMD EPYC), summing to 23 min."]}}